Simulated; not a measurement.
{"formula": "K2BeTe2", "space_group": "Ibam", "property": "band gap", "method": {"name": "HSE06, without phonons or spin–orbit coupling, but for the values that name the coupling", "program": "dft", "known_error": "In our tests on 150 semiconductors to which it gave 1 to 4 eV, HSE06 missed the measured gap by 0.3 eV on average, and was up to about 1 eV too narrow in ionic ones."}, "notes": ["HSE06's band edges were sought on its k-mesh, at points where the ground state's bands lie at or near their edges, and where its own levels pointed to a narrower gap. So a place that symmetry doesn't fix is usually taken from those bands, and is only rough.", "The change that spin–orbit coupling makes to the gap is from HSE06 made self-consistent with it.", "In our tests on 16 gaps under 4 eV, HSE06 with the coupling was 0.2 eV narrower than measured on average, and it can be 1 eV narrower in an ionic crystal.", "Coordinates of k are in the reciprocal axes of the conventional cell."], "values": {"band_gap_eV": 3.33, "gap_type": "indirect", "valence_top_at": "zone-boundary point k = (0, 1, 0)", "conduction_bottom_at": "near k = (0, 1, 0.32)", "least_direct_gap_eV": 3.42, "least_direct_gap_at": "near k = (0, 1, 0.32)", "band_gap_with_spin_orbit_eV": 3.12, "least_direct_gap_with_spin_orbit_eV": 3.33}, "structure": {"cell": {"a": 7.119, "b": 13.76, "c": 6.598}, "sites": [["K", "8j", 0.1781, 0.3574, 0], ["Be", "4a", 0, 0, 0.25], ["Te", "8j", 0.1811, 0.1011, 0]], "relaxed_in": "r²SCAN+rVV10", "starting_structure": "a calculated one, made by putting other elements into a structure from the Materials Project or the Crystallography Open Database and relaxing it with the learned potential PET-OMat"}, "ground_state": {"method": "r²SCAN+rVV10", "program": "dft", "energy_above_hull_meV_per_atom": 0, "band_gap_eV": 2.87, "band_gap_with_spin_orbit_eV": 2.71, "magnetic_order": "none"}, "run_times": {"this_property": ["HSE06 single point with band energies, 2 runs (10 atoms): 9 s (16 k-points, bands at 2 k-points) and 25 s (32 k-points, bands at 7 k-points) on 16 vCPUs.", "HSE06+SOC single point with band energies (10 atoms, 16 k-points, bands at 2 k-points): 38 s on 16 vCPUs (AMD EPYC).", "Together these used 19 vCPU-minutes."]}}